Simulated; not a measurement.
{"formula": "C26H8F2N4S4", "space_group": "P-1", "property": "electric field gradients and quadrupole couplings", "method": {"name": "r²SCAN+rVV10", "program": "dft", "known_error": "In our tests on 74 crystals, 83 quadrupole couplings of various elements lay typically 10% from the measured ones, and within 25% four times in five, though small ones can be far off."}, "notes": ["The gradients are for atoms at rest. Vzz is the tensor's principal value of largest size. A coupling is the size of eQVzz/h, for the isotope's tabulated quadrupole moment Q (Stone, IAEA, INDC(NDS)-0833, 2021). A site's number counts its element's sites in the structure's order.", "Our tests had no ²H, and no ¹⁴N in a molecule. Where water or a CH₃, NH₃ or NH₄ group turns, a measured coupling is an average, and can be far smaller."], "caution": "Some of these results are doubtful; see the notes after them.", "values": {"sites": {"C1": {"Vzz_1e21_V_per_m2": -2.34, "asymmetry": 0.16}, "C2": {"Vzz_1e21_V_per_m2": 2.08, "asymmetry": 0.55}, "C3": {"Vzz_1e21_V_per_m2": 2.66, "asymmetry": 0.24}, "C4": {"Vzz_1e21_V_per_m2": 2.02, "asymmetry": 0.42}, "C5": {"Vzz_1e21_V_per_m2": -3.88, "asymmetry": 0.85}, "C6": {"Vzz_1e21_V_per_m2": -2.11, "asymmetry": 0.02}, "C7": {"Vzz_1e21_V_per_m2": 2.19, "asymmetry": 0.26}, "C8": {"Vzz_1e21_V_per_m2": -3.17, "asymmetry": 0.07}, "C9": {"Vzz_1e21_V_per_m2": 1.29, "asymmetry": 0.29}, "C10": {"Vzz_1e21_V_per_m2": -1.65, "asymmetry": 0.46}, "C11": {"Vzz_1e21_V_per_m2": 2.02, "asymmetry": 0.55}, "C12": {"Vzz_1e21_V_per_m2": -3.13, "asymmetry": 0.07}, "C13": {"Vzz_1e21_V_per_m2": -2.53, "asymmetry": 0.03}, "H1": {"Vzz_1e21_V_per_m2": 2.75, "asymmetry": 0.09, "isotope": "2H", "quadrupole_coupling_size_MHz": 0.19, "highest_NQR_line_MHz": 0.147}, "H2": {"Vzz_1e21_V_per_m2": 2.91, "asymmetry": 0.05, "isotope": "2H", "quadrupole_coupling_size_MHz": 0.201, "highest_NQR_line_MHz": 0.153}, "H3": {"Vzz_1e21_V_per_m2": 2.82, "asymmetry": 0.09, "isotope": "2H", "quadrupole_coupling_size_MHz": 0.195, "highest_NQR_line_MHz": 0.15}, "H4": {"Vzz_1e21_V_per_m2": 2.93, "asymmetry": 0.07, "isotope": "2H", "quadrupole_coupling_size_MHz": 0.202, "highest_NQR_line_MHz": 0.156}, "N1": {"Vzz_1e21_V_per_m2": -8.06, "asymmetry": 0.29, "Vzz_axis": "towards a neighbouring C", "isotope": "14N", "quadrupole_coupling_size_MHz": 3.99, "highest_NQR_line_MHz": 3.27}, "N2": {"Vzz_1e21_V_per_m2": -7.87, "asymmetry": 0.19, "Vzz_axis": "towards a neighbouring C", "isotope": "14N", "quadrupole_coupling_size_MHz": 3.89, "highest_NQR_line_MHz": 3.1}, "S1": {"Vzz_1e21_V_per_m2": -19.5, "asymmetry": 0.99, "isotope": "33S", "quadrupole_coupling_size_MHz": 32.7, "highest_NQR_line_MHz": 18.9}, "S2": {"Vzz_1e21_V_per_m2": 17.2, "asymmetry": 0.63, "isotope": "33S", "quadrupole_coupling_size_MHz": 28.8, "highest_NQR_line_MHz": 15.3}, "F": {"Vzz_1e21_V_per_m2": 27.5, "asymmetry": 0.19}}}, "structure": {"cell": {"a": 7.58, "b": 7.754, "c": 9.162, "alpha": 101.77, "beta": 99.61, "gamma": 97.13}, "sites": [["C", "2i", 0.0371, 0.0315, 0.3637], ["C", "2i", 0.0576, 0.5165, 0.3639], ["C", "2i", 0.1154, 0.4419, 0.6139], ["C", "2i", 0.1338, 0.9436, 0.5945], ["C", "2i", 0.1648, 0.4617, 0.4733], ["C", "2i", 0.163, 0.8643, 0.8324], ["C", "2i", 0.17, 0.9746, 0.4563], ["C", "2i", 0.1755, 0.3712, 0.8634], ["C", "2i", 0.2291, 0.3854, 0.725], ["C", "2i", 0.2437, 0.8854, 0.7095], ["C", "2i", 0.2735, 0.8026, 0.9437], ["C", "2i", 0.4015, 0.3375, 0.7144], ["C", "2i", 0.4368, 0.7782, 0.9029], ["H", "2i", 0.1042, 0.5262, 0.2598], ["H", "2i", 0.2374, 0.775, 0.0468], ["H", "2i", 0.2975, 0.9521, 0.4231], ["H", "2i", 0.4504, 0.2658, 0.0343], ["N", "2i", 0.1359, 0.359, 0.9782], ["N", "2i", 0.4576, 0.7067, 0.2834], ["S", "2i", 0.0547, 0.083, 0.1891], ["S", "2i", 0.4571, 0.8293, 0.732], ["F", "2i", 0.3252, 0.4217, 0.4506]], "relaxed_in": "r²SCAN+rVV10", "starting_structure": "a measured one from the Crystallography Open Database"}, "ground_state": {"method": "r²SCAN+rVV10", "program": "dft", "energy_above_hull_meV_per_atom": 379, "magnetic_order": "none"}, "notes_on_the_results": {"notes": ["By Löwdin's projections, N1's p orbital along the axis of Vzz holds 1.49 electrons, and the two across it 1.10 each on average; N2's p orbital along the axis of Vzz holds 1.49 electrons, and the two across it 1.10 each on average. These counts move charge from anions to cations, so they compare only between sites with like neighbours, and to about 0.03 electron. In our tests such counts followed large changes of a gradient, but not always those of about 10%.", "Where the asymmetry is near 1, Vzz's sign and axis say little.", "The remaining notes are on the crystal's structure and ground state.", "Its volume ends 6% smaller than in the measured structure from which it began. The calculation leaves out thermal and zero-point expansion.", "In r²SCAN+rVV10, a gap as narrow as this crystal's is often half the real one, or less."]}, "run_times": {"this_property": ["r²SCAN+rVV10 single point with electric field gradients (44 atoms, 96 k-points): 30 s on 16 vCPUs (AMD EPYC).", "r²SCAN+rVV10 single point (44 atoms, 96 k-points): 31 s on 16 vCPUs (AMD EPYC).", "Together these used 16 vCPU-minutes."]}}